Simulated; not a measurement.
{"formula": "Ge2MoF8", "space_group": "P-1", "property": "band gap and magnetic moments under pressure", "method": {"name": "r²SCAN+U+rVV10 (U = 2.7 eV on Mo), from cells of slightly less and more volume with the shape and atoms relaxed, at 0 K", "program": "dft", "known_error": "In our tests of r²SCAN on nine mostly stiff crystals without moments, the gap's dE/d ln V was on average 1.0 eV from the measured one and its dE/dP 7 meV per GPa, though a soft crystal's error per GPa can be many times that, and those tests say nothing of a magnet's slopes."}, "notes": ["Its molecules, chains or layers are only weakly bound to one another, so the modulus, and any slope per GPa, is rough.", "The remaining notes are on the crystal's structure and ground state.", "r²SCAN+U+rVV10 can choose the wrong magnetic order, or give one to a crystal that really has none."], "caution": "Some of these results are doubtful; see the notes after them.", "structure": {"cell": {"a": 4.921, "b": 5.304, "c": 6.498, "alpha": 75.03, "beta": 72.01, "gamma": 87.57}, "sites": [["Ge", "2i", 0.2868, 0.3976, 0.3298], ["Mo", "1a", 0, 0, 0], ["F", "2i", 0.093, 0.6989, 0.5282], ["F", "2i", 0.1708, 0.6453, 0.086], ["F", "2i", 0.249, 0.144, 0.1287], ["F", "2i", 0.29, 0.0922, 0.7156]], "relaxed_in": "r²SCAN+U+rVV10 (U = 2.7 eV on Mo)", "starting_structure": "a calculated one from the Alexandria database"}, "values": {"gap_slope_with_pressure_meV_per_GPa": -30.3, "gap_slope_with_log_volume_eV": 0.67, "least_direct_gap_slope_with_log_volume_eV": 1.17, "log_moment_slope_with_log_volume": 0.03, "hydrostatic_bulk_modulus_GPa": 22.1}, "ground_state": {"method": "r²SCAN+U+rVV10", "program": "dft", "energy_above_hull_meV_per_atom": 106, "band_gap_eV": 1.91, "magnetic_order": "ferromagnetic", "kind_of_order_is_decided_in_this_method": false}, "notes_on_the_results": {"notes": ["With 2% less and more volume (steps of 0.02 in ln V), and the shape and atoms relaxed, in the same magnetic order, the pressure changes by +0.48 and −0.41 GPa, which is a bulk modulus of 22.1 GPa. Each 1% of volume changes a by 0.44%, b by 0.27% and c by 0.24%, and the angles too.", "The r²SCAN+U+rVV10 gap changes by −14 meV when squeezed and by +13 meV when stretched, so dE/d ln V is 0.67 eV and dE/dP is −30.3 meV per GPa.", "The least direct gap changes by −24 meV when squeezed and by +23 meV when stretched, so its dE/d ln V is 1.17 eV and its dE/dP is −52.8 meV per GPa.", "The integral of the spin density's size, which is 0.19 μB per atom, changes by −0.05% when squeezed and by +0.05% when stretched, so d ln m/d ln V is 0.03. The net moment doesn't change.", "A slope of under 1 eV in the volume is within the method's error, so even its sign is unsure.", "The remaining notes are on the crystal's structure and ground state.", "The crystal's relaxation moved far from the starting structure.", "The magnetic order is undecided, since the lowest states are too close to rank with confidence.", "The gap depends on the order: in r²SCAN+U+rVV10 and on the same k-points, another state, with opposed spins and no net moment, has a gap that is 0.14 eV wider.", "The gap in r²SCAN+U+rVV10 may be too narrow, but a U on Mo or W can also open a gap in a crystal that is really a metal."]}, "run_times": {"this_property": ["r²SCAN+U+rVV10 relaxation in a fixed cell, 11 runs (11 atoms, 280 k-points, spin-polarised): from 20 s (2 steps) to 91 s (6 steps) on 16 vCPUs, summing to 9.5 min.", "r²SCAN+U+rVV10 single point with band energies, 3 runs (11 atoms, 280 k-points, bands at 108 k-points, spin-polarised): 13 to 23 s each on 16 vCPUs, summing to 53 s.", "Together these used 2.8 vCPU-hours."]}}